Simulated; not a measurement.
{"material": "amorphous Si₆₄Ge₃₁P₅ oxide", "nominal_atomic_percent": {"Ge": 10.25, "O": 66.94, "P": 1.65, "Si": 21.16}, "how_its_cells_were_made": "The learned potential PET-MAD-S 1.6 cooled 6 melts of about 100 atoms (starting temperature 4100 to 4400 K) at 91 to 96 K/ps, with its pressure corrected to DFT's, to 45% of their starting temperature, and then to 300 K in a few ps. VASP, in r²SCAN+rVV10 without spin, then relaxed each glass's atoms and volume at 0 K. Springs kept the hot anions from pairing. So fast a quench leaves more disorder than a real glass has, and the composition may really crystallise or unmix.", "cell": "Number 1 of 6. One cell's values scatter about the glass's.", "atoms_in_the_cell": {"Ge": 10, "O": 67, "P": 2, "Si": 21}, "structure": {"method": "A learned potential's quench, last relaxed in r²SCAN+rVV10 by our DFT code.", "cubic_cell_side_angstrom": 11.422, "positions_angstrom": {"Ge": [[2.07, 9.61, 8.23], [8.28, 0.49, 9.98], [9.55, 10.3, 6.08], [8.16, 7.51, 7.07], [4.52, 2.86, 0.86], [10.5, 1.91, 2.26], [4.51, 9.88, 6.4], [5.74, 0.92, 5.03], [8.42, 11.36, 3.56], [8.32, 3.4, 9.26]], "O": [[4.23, 5.92, 3.34], [4.98, 10.8, 7.8], [10.01, 3.45, 2.93], [4.87, 1.2, 1.34], [8.68, 9.98, 4.6], [9.33, 2.89, 5.42], [1.25, 11.14, 7.92], [0.38, 10.78, 11.12], [9.99, 0.75, 3.47], [9.31, 4.7, 9.81], [2.7, 0.2, 0.44], [4.31, 8.06, 8.57], [9.21, 2.64, 7.99], [9.49, 8.93, 0.64], [6.12, 5.96, 1.48], [0.62, 4.42, 0.25], [1.51, 6.74, 10.66], [9.24, 5.37, 4.46], [2.19, 3.14, 4.19], [0.64, 1.98, 10.71], [2.01, 0.78, 5.51], [7.09, 1.02, 3.94], [8.96, 0.48, 6.45], [2.63, 9.93, 9.85], [6.74, 3.93, 8.73], [6.7, 7.39, 8.08], [8.49, 6.48, 0.55], [7.41, 0.11, 8.55], [5.33, 1.63, 9.08], [9.96, 7.27, 10.02], [2.8, 8.13, 3.04], [1.12, 8.15, 8.39], [9.02, 9.04, 7.18], [1.86, 5.89, 4.28], [7.97, 2.17, 10.46], [11.06, 6.78, 1.0], [0.08, 4.26, 5.14], [2.09, 5.97, 1.7], [5.27, 3.52, 10.87], [5.08, 3.69, 2.27], [11.3, 1.62, 6.71], [2.83, 9.5, 6.64], [6.64, 5.1, 3.93], [2.81, 0.82, 3.02], [2.6, 4.5, 6.35], [2.64, 5.93, 8.51], [7.72, 10.62, 10.96], [10.0, 0.45, 9.67], [10.01, 1.16, 0.74], [4.38, 1.96, 4.76], [6.94, 8.55, 0.98], [5.06, 10.71, 4.98], [9.17, 6.25, 7.67], [5.31, 8.32, 6.26], [4.16, 3.83, 8.38], [0.75, 2.26, 1.89], [2.04, 9.19, 0.95], [4.22, 7.86, 0.96], [6.25, 1.4, 6.62], [11.27, 10.5, 5.84], [7.58, 7.07, 5.52], [4.05, 10.13, 2.13], [4.79, 6.02, 7.07], [7.9, 7.17, 2.98], [2.83, 3.07, 0.53], [8.0, 10.71, 2.04], [0.09, 5.73, 8.66]], "P": [[5.21, 7.46, 7.59], [3.36, 8.77, 1.7]], "Si": [[11.01, 0.76, 10.91], [1.68, 4.45, 5.01], [1.24, 2.94, 0.48], [7.29, 7.05, 1.48], [3.62, 0.25, 1.76], [9.79, 7.38, 0.21], [0.97, 5.98, 0.55], [5.52, 5.16, 2.75], [2.75, 6.47, 3.07], [3.53, 5.05, 7.55], [9.97, 5.97, 9.04], [5.36, 3.24, 9.27], [5.99, 0.62, 8.02], [1.35, 6.68, 9.05], [10.04, 3.99, 4.48], [8.06, 9.7, 0.81], [9.7, 1.92, 6.66], [7.85, 6.15, 4.23], [2.82, 1.67, 4.4], [1.92, 10.37, 11.22], [0.78, 0.29, 6.47]]}}, "density": {"method": "The volume that VASP's r²SCAN+rVV10 gave after the learned potential's quench.", "known_error": "It was 4% from the measured density (root mean square) in 45 oxide glasses and dense films.", "g_per_cm3": 2.73}, "thermal_conductivity": {"method": "Calculated by the harmonic theory of Allen and Feldman, in r²SCAN+rVV10 without spin, by our plane-wave PAW DFT code. That relaxed the cell's atoms again at its volume, to 0.003 eV/Å, and found its force constants by perturbation theory, at 500 eV and Γ. They were interpolated to 4×4×4 wavevectors, with the long-ranged forces of the Born charges. A mode's diffusivity sums its couplings to the others by the heat flux, and we gave that sum's delta function a Gaussian's standard deviation of 1.4 meV, which is four spacings of the lower half of the modes. The modes have Bose–Einstein statistics, and the structure is frozen at every temperature. Anharmonicity, the long free paths of sound waves, any electrons' heat and a film's interfaces are left out.", "known_error": "It usually reads low, and it failed its check on films. For about 55 bulk oxide glasses at room temperature, it gave a median 0.8 of the measured value, and 0.65 to 1.1 for eight in ten. About a quarter of those were measured as diffusivities, which we multiplied by our own heat capacities. For 19 oxide and nitride films the median was 0.8 too, but that range was 0.5 to 1.6, and it predicted the changes between one laboratory's films no better than assuming none. In–Zn and In–Ga–Zn oxides read 0.45 to 0.75, and no oxide of Hf or Zr could be checked. Other temperatures are nearly unchecked, and the cold values can be much lower still, as Si₃N₄'s was at 100 K.", "cautions": ["Some of these results are doubtful; see the notes after them."], "at_300_k_w_per_m_k": 0.807, "along_x_y_and_z_at_300_k_w_per_m_k": [0.775, 0.862, 0.784], "by_temperature_w_per_m_k": {"100 K": 0.474, "150 K": 0.615, "200 K": 0.703, "250 K": 0.763, "300 K": 0.807, "400 K": 0.867, "500 K": 0.905, "600 K": 0.93}, "notes_on_the_results": {"cautions": ["In this cell, some interpolated modes away from Γ are imaginary, and are left out."]}}, "dielectric_response": {"method": "Perturbation theory in r²SCAN+rVV10 by our DFT code, on a shifted 2×2×2 mesh, with the ions' part from the harmonic modes at Γ. One soft mode can dominate that part in a cell.", "known_error": "These weren't themselves checked against measurements. In 356 oxide cells both constants were a median 2% above those of a method in VASP, whose static constant erred by about 25% against measured oxides. That one was 1.6 to 1.8 times too high for five of nine films with much La or Zr, and only 0.4 to 0.6 of the four highest measured constants, those of Nb₂O₅, SrTa₂O₆, LaLuO₃ and a bismuth borate.", "electronic_dielectric_constant": 2.31, "static_dielectric_constant": 4.56, "mean_born_charges_e": {"Ge": 3.23, "O": -1.61, "P": 3.24, "Si": 3.28}}, "run_times": ["r²SCAN+rVV10 relaxation, perturbation theory with a field and Allen–Feldman sums in our DFT code (100 atoms): 482 s on 16 vCPUs (AMD EPYC)."]}